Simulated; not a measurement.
{"formula": "NiGa2O4", "space_group": "Imma", "property": "lattice thermal conductivity", "of": {"temperature_K": 300}, "method": {"name": "the phonons' Boltzmann equation with three-phonon, four-phonon and isotope scattering but none by spins, and wave-like tunnelling between branches, on forces from r²SCAN+U", "program": "The DFT code, phono3py 4.13 and FourPhonon 1.3, with our own scripts for the force constants", "known_error": "In our test of r²SCAN near 300 K on 44 crystals that are bonded in three dimensions, it lay typically 13% above single crystals' measured values and 50% above polycrystals', and one in ten was off by a factor of 2. None of those was a metal or a magnet, or held hydrogen."}, "notes": ["The crystal is taken as perfectly ordered, and any mixing of its elements on one kind of site, as in a solid solution, would usually lower the conductivity, and greatly if their masses differ widely.", "The conductivity is a mean over directions, for the perfect lattice as it is at 0 K, whether or not that survives to this temperature.", "The force constants were fitted to the forces in 50 randomly displaced supercells, with Born charges found by perturbation theory with PBEsol+U, on the crystal as relaxed in that, with a U of 6.2 eV on Ni.", "The forces are those of the antiferromagnetic state that was calculated, at 0 K. Heat that the spins carry is left out, and so is their scattering of phonons. That scattering would lower the lattice's part, above all where the spins are disordered. In our test at 300 K, MnF₂, MnO and MnTe, and NiO and Fe₂O₃ with a U, came out at 0.7 to 1.4 times their measured conductivities, but Cr₂O₃ at 3.4 times.", "The strongest bonds set the cubic forces' share, which says little of a loosely held atom.", "The carriers' medians are weighted by the heat that each mode carries, and that of the free path needn't be the product of the other two. These medians follow whichever modes still carry the heat, so more scattering can raise them.", "Branches are counted from the lowest at each wavevector.", "The phonons' mesh has 630 wavevectors, and a listed mode's share of the heat is that of all its equivalent wavevectors together. The modes nearest Γ also stand for the longer waves that the mesh misses, so their shares, and those of the lowest frequencies, depend on the mesh.", "Tunnelling between branches is in the conductivity, and is left out of the shares of the heat and of the medians.", "The grains' walls are taken to scatter every phonon. The values by axis within one grain have the bulk crystal's tunnelling.", "An element's sites are numbered in the order in which the structure lists them.", "The heat capacity and the diffusivity too are the vibrations' alone.", "Wavevectors q are in the reciprocal axes of the conventional cell.", "The remaining notes are on the crystal's structure and ground state.", "In our tests on oxides of divalent Mn or Ni, the gap in r²SCAN with a U was mostly too narrow, by up to 1.8 eV.", "r²SCAN+U can choose the wrong magnetic order, or give one to a crystal that really has none."], "caution": "The crystal's structure or ground state is in some doubt; see the notes after the results.", "values": {"conductivity_W_per_m_K": 36, "conductivity_by_axis_W_per_m_K": {"a": 36, "b": 35, "c": 37}, "isotopically_pure_conductivity_W_per_m_K": 36, "conductivity_in_100_nm_grains_W_per_m_K": 13, "conductivity_by_axis_within_one_100_nm_grain_W_per_m_K": {"a": 13, "b": 14, "c": 13}, "frequency_below_which_heat_is_carried_in_100_nm_grains_cm-1": {"50%": 115, "90%": 270}, "percent_of_heat_by_the_lowest_three_branches_in_100_nm_grains": 69, "lattice_thermal_diffusivity_mm2_per_s": 12, "isochoric_heat_capacity_MJ_per_m3_K": 3.07, "heat_carriers": {"median_free_path_nm": 250, "median_speed_km_per_s": 4.1, "median_lifetime_ps": 49, "percent_of_heat_capacity_that_carries_half_the_heat": 0.48}, "frequency_below_which_heat_is_carried_cm-1": {"50%": 73, "90%": 168}, "percent_of_heat_by_frequency_cm-1": {"0 to 50": 29, "50 to 75": 23, "75 to 100": 17, "100 to 125": 12, "125 to 150": 7, "150 to 175": 2, "175 to 200": 2, "200 to 225": 2, "225 to 250": 1, "over 250": 4}, "percent_of_heat_by_branch": {"1": 23, "2": 38, "3": 27, "4": 2, "5": 1, "6": 1, "7 to 42": 9}, "modes_that_carry_the_most_heat": [{"branch": 3, "at": "q = (1/9, 0, 0)", "equivalent_wavevectors": 2, "frequency_cm-1": 47, "speed_km_per_s": 7.2, "lifetime_ps": 190, "percent_of_heat": 3.8}, {"branch": 3, "at": "q = (1/9, 0, 1/5)", "equivalent_wavevectors": 4, "frequency_cm-1": 77, "speed_km_per_s": 7.3, "lifetime_ps": 67, "percent_of_heat": 3.0}, {"branch": 2, "at": "q = (0, 0, 1/5)", "equivalent_wavevectors": 2, "frequency_cm-1": 36, "speed_km_per_s": 4.3, "lifetime_ps": 300, "percent_of_heat": 3.0}, {"branch": 2, "at": "q = (1/9, 0, 0)", "equivalent_wavevectors": 2, "frequency_cm-1": 27, "speed_km_per_s": 4.2, "lifetime_ps": 430, "percent_of_heat": 3.0}, {"branch": 2, "at": "q = (0, 1/7, 0)", "equivalent_wavevectors": 2, "frequency_cm-1": 35, "speed_km_per_s": 4.3, "lifetime_ps": 300, "percent_of_heat": 3.0}, {"branch": 2, "at": "q = (1/9, 1/7, 0)", "equivalent_wavevectors": 4, "frequency_cm-1": 44, "speed_km_per_s": 4.2, "lifetime_ps": 200, "percent_of_heat": 2.9}, {"branch": 3, "at": "q = (0, 1/7, 0)", "equivalent_wavevectors": 2, "frequency_cm-1": 61, "speed_km_per_s": 7.4, "lifetime_ps": 96, "percent_of_heat": 2.8}, {"branch": 2, "at": "q = (1/9, 1/7, 1/5)", "equivalent_wavevectors": 8, "frequency_cm-1": 56, "speed_km_per_s": 4.2, "lifetime_ps": 110, "percent_of_heat": 2.8}], "heat_capacity_weighted_anharmonic_linewidth_percent_of_frequency": 1.1, "cubic_forces_at_classical_thermal_displacements_percent_of_harmonic": 16, "four_phonon_percent_of_heat_carrying_phonons_scattering": 3, "tunnelling_percent_of_conductivity": 1}, "measured": ["Measured on Ga2NiO4 (alloy, Fd-3m): thermal conductivity 9 W/(m K) (film, 50 nm, 295 K, time-domain thermoreflectance).", "Measured on Ga2NiO4 (alloy, Fd-3m): thermal conductivity 4 W/(m K) (film, 40 nm, 295 K, time-domain thermoreflectance)."], "structure": {"cell": {"a": 5.79, "b": 5.909, "c": 8.256}, "sites": [["Ni", "4c", 0.25, 0.25, 0.25], ["Ga", "4a", 0, 0, 0], ["Ga", "4e", 0, 0.25, 0.6328], ["O", "8h", 0, 0.0066, 0.2369], ["O", "8i", 0.2352, 0.25, 0.0005]], "relaxed_in": "r²SCAN+U (U = 2.4 eV on Ni)", "starting_structure": "a calculated one from the Materials Project"}, "ground_state": {"method": "r²SCAN+U", "program": "dft", "energy_above_hull_meV_per_atom": 6, "magnetic_order": "antiferromagnetic"}, "notes_on_the_results": {"notes": ["The conductivity would be 3% higher without four-phonon scattering, and unchanged in the relaxation-time approximation.", "Our own correction for the longest sound waves, which phono3py's mesh samples poorly, gives 17% of the conductivity.", "Tunnelling isn't calculated again for the mean values without four-phonon scattering, with one isotope of each element and in grains, but is held at 0.44 W/(m K).", "By the fitted force constants, the lowest optical mode at Γ is 147 cm⁻¹, with 75% of its kinetic energy on Ga (75% on Ga1) and 20% on Ni; and the lowest mode of the waves that double the cell, at q = (1/2, 0, 1/2), is 105 cm⁻¹, with 62% of its kinetic energy on Ga (43% on Ga1 and 19% on Ga2), 21% on O (12% on O1) and 17% on Ni.", "A separate calculation of its harmonic spectrum, by frozen waves, found no imaginary mode at its own wavevectors.", "The remaining notes are on the crystal's structure and ground state.", "The crystal lies 6 meV per atom above another structure of this formula, one from OQMD in space group P4_122."]}, "run_times": {"this_property": ["Drawing of randomly displaced supercells: 2 s on 4 vCPUs (AMD EPYC).", "r²SCAN+U single point, 54 runs (spin-polarised): from 18 s (84 atoms, 4 k-points) to 2.6 min (84 atoms, 12 k-points) on 16 vCPUs, summing to 45 min.", "PBEsol+U single point (28 atoms, 36 k-points, spin-polarised): 13 s on 4 vCPUs (AMD EPYC).", "PBEsol+U single point (28 atoms, 150 k-points, spin-polarised): 11 s on 16 vCPUs (AMD EPYC).", "PBEsol+U relaxation (28 atoms, 36 k-points, spin-polarised, 5 steps): 16 s on 16 vCPUs (AMD EPYC).", "PBEsol+U single point with band energies, 2 runs (28 atoms, 150 k-points, spin-polarised): 16 s (bands at 4 k-points) and 23 s (bands at 72 k-points) on 16 vCPUs (AMD EPYC).", "PBEsol+U DFPT permittivity and Born charges with their ground state (28 atoms, 72 k-points, 288-point k-mesh for the field's response in a reduced basis, spin-polarised): 9.1 min on 16 vCPUs (AMD EPYC).", "phono3py and FourPhonon, phonon Boltzmann transport with three-phonon scattering and randomly sampled four-phonon processes, after a fit of force constants to given forces (14 atoms, 630 three-phonon q-points): 5.4 min on 16 vCPUs (AMD EPYC).", "Together these used 16 vCPU-hours."]}}